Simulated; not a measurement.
{"formula": "MgAl2(PO4)3", "space_group": "Cc", "property": "magnetic ground state among collinear orders", "method": {"name": "r²SCAN", "program": "dft", "known_error": "On oxides and halides that come out as metals without a U in our tests, it told rightly whether a magnet has a net moment or is an antiferromagnet in 25 of 44, and gave moments to 32 of 38 that have no magnetic order. Its competing phases and elements may have used any of our builds. Put on one zero, their energies agreed within 0.13 meV per atom in nine of ten, but about one magnetic run in fifty ended in another state."}, "notes": ["The moments are spins alone, and a site's is that within a sphere whose radius is about 0.4 of its atom's shortest bond.", "A label such as O1 counts that element's sites, in the structure's order.", "r²SCAN can give a metal moments that are too large, or that the real one lacks, and can choose the wrong order."], "caution": "Some of these results are doubtful; see the notes after them.", "values": {"magnetic_order": "ferromagnetic", "kind_of_order_is_decided_in_this_method": false, "net_moment_μB_per_formula_unit": 1.0, "magnetisation_T": 0.031, "site_moments_μB": {"O1": 0.08, "O4": 0.2, "O5": 0.22, "O8": 0.03, "O9": 0.04, "O10": 0.03, "O11": 0.07, "O12": 0.04}, "spin_polarisation_at_fermi_level_percent": -95, "whole_band_gap_of_the_insulating_spin_eV": 6.33, "list_of_orders": [{"order": "parallel spins", "energy_meV_per_magnetic_atom": 0}, {"order": "spins opposed in none of the O4–O5 pairs at 2.89 Å and half at 8.18 Å", "energy_meV_per_magnetic_atom": 1.0}, {"order": "spins opposed in none of the O4–O5 pairs at 2.89 Å and all at 8.18 Å", "energy_meV_per_magnetic_atom": 1.9}, {"order": "spins opposed in all of the O4–O5 pairs at 2.89 Å and all at 8.18 Å", "energy_meV_per_magnetic_atom": 18.3}]}, "structure": {"cell": {"a": 13.204, "b": 12.825, "c": 8.926, "beta": 88.79}, "sites": [["Mg", "4a", -0.0023, 0.1245, -0.0077], ["Al", "4a", 0.1221, 0.4878, 0.2474], ["Al", "4a", 0.2618, 0.1258, 0.502], ["P", "4a", 0.0009, 0.3788, 0.988], ["P", "4a", 0.1444, 0.0172, 0.2467], ["P", "4a", 0.2467, 0.376, 0.5066], ["O", "4a", 0.0151, 0.267, 0.939], ["O", "4a", 0.0299, 0.4536, 0.8606], ["O", "4a", 0.0643, 0.4021, 0.1255], ["O", "4a", 0.0696, 0.0352, 0.8538], ["O", "4a", 0.0821, 0.0976, 0.1634], ["O", "4a", 0.1871, 0.4189, 0.6421], ["O", "4a", 0.2036, 0.4194, 0.3615], ["O", "4a", 0.1917, 0.0629, 0.6409], ["O", "4a", 0.2294, 0.0709, 0.3309], ["O", "4a", 0.233, 0.2572, 0.5055], ["O", "4a", 0.3574, 0.4033, 0.5174], ["O", "4a", 0.3891, 0.1028, 0.531]], "relaxed_in": "r²SCAN", "starting_structure": "a calculated one from the Materials Project"}, "ground_state": {"method": "r²SCAN", "program": "dft", "energy_above_hull_meV_per_atom": 122}, "notes_on_the_results": {"notes": ["By their coarse meshes of k-points, the list's energies can be several meV off.", "The polarisation is averaged over about 0.1 eV, and is negative since it favours the minority spin.", "The crystal's relaxation moved far from the starting structure.", "The magnetic order is undecided, since the lowest states are too close to rank with confidence. One of them has opposed spins and no net moment, and the values are for another.", "This is the lowest state found from 12 collinear starts. The list's distances and energies, per magnetic atom, are from rougher runs with fewer k-points, on the structure relaxed from parallel spins. With the full k-points, and relaxed only where that promised a gain, the best other state lies 1.1 meV per magnetic atom higher. The list leaves out further states, from +18.7 up. The atoms that count as magnetic here are 1/6 of the O.", "The ground state's Fermi level lies about 0.3 eV below a gap of about 5.9 eV, with 2 holes between them for every 36 atoms. It is a half-metal, with its gap in the majority spin. The crystal's carriers and moments are those of holes in its anions' p bands. A functional without exact exchange spreads such holes too far, and so can a hybrid on the same symmetric structure. A real crystal would probably trap them, on single anions or in bonds between two, and not be a magnetic metal."]}}